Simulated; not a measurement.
{"formula": "Zn13Al2", "space_group": "R-3m", "property": "relaxed structure and formation energy", "method": {"name": "r²SCAN", "program": "dft", "known_error": "On alloys and other crystals with few anions or none in our tests, it missed measured formation enthalpies by 0.05 eV per atom and volumes by 1.5% on average. Its competing phases and elements may have used any of our builds. Put on one zero, their energies agreed within 0.13 meV per atom in nine of ten, but about one magnetic run in fifty ended in another state."}, "notes": ["A learned potential took the relaxation's first steps, and DFT finished it. No distortion of lower symmetry was looked for, except any that an order of spins or orbitals brings, so the crystal may be unstable against one.", "The hull is built from a list of measured and predicted phases of these elements, in the same method. Most of those were relaxed by a learned potential and then loosely by DFT, which in a few left the potential's cell as it was.", "The states at the Fermi level are averaged over about 0.1 eV.", "A label such as Zn1 counts that element's sites, in the structure's order.", "The formation energy is relative to hcp Zn and fcc Al.", "Our list of phases has no other structure of this formula, so none was compared."], "values": {"formation_energy_eV_per_atom": 0.089, "energy_above_hull_meV_per_atom": 89, "cohesive_energy_eV_per_atom": 1.67, "band_gap_eV": 0.0, "states_at_fermi_level_per_eV_per_atom": 0.26, "unenhanced_sommerfeld_coefficient_mJ_per_K2_per_mol_of_atoms": 0.61, "density_g_per_cm3": 6.03, "volume_Å3_per_atom": 16.6, "magnetic_order": "none", "dimensions_of_bonding": 3, "is_polar": false, "nearest_neighbours_Å": {"Zn–Zn": 2.47, "Zn–Al": 2.61}, "neighbours": {"Zn1": "6 Zn at 2.77 Å", "Zn2": "6 Zn at 2.47 to 2.58 Å and 2 Al at 2.61 and 2.70 Å", "Zn3": "8 Zn at 2.56 to 2.80 Å and 1 Al at 2.72 Å", "Al": "9 Zn (3 at 2.61, 3 at 2.70 and 3 at 2.72 Å)"}, "lowest_mixture_of_other_formulas": [{"formula": "Zn", "share_of_atoms": 0.867}, {"formula": "Al", "share_of_atoms": 0.133}], "energy_above_that_mixture_meV_per_atom": 89}, "structure": {"cell": {"a": 7.065, "c": 17.283}, "sites": [["Zn", "3a", 0, 0, 0], ["Zn", "18h", 0.1202, 0.8798, 0.3969], ["Zn", "18h", 0.1227, 0.8773, 0.1349], ["Al", "6c", 0, 0, 0.2662]], "relaxed_in": "r²SCAN", "before_relaxation": {"source": "a calculated one from the Alexandria database", "space_group": "R-3m", "cell": {"a": 7.158, "c": 17.633}, "sites": [["Zn", "3a", 0, 0, 0], ["Zn", "18h", 0.1206, 0.8794, 0.3968], ["Zn", "18h", 0.1223, 0.8777, 0.1346], ["Al", "6c", 0, 0, 0.2655]]}}, "notes_on_the_results": {"notes": ["No lower state came from starting with parallel spins."]}, "run_times": {"relaxation_and_ground_state": ["The learned potential PET-MAD, first guess at the structure, which DFT may not use (15 atoms): 18 s on 4 vCPUs (AMD EPYC).", "r²SCAN single point, 5 runs (15 atoms): from 15 s (50 k-points, spin-polarised) to 38 s (7×7×7 k-mesh) on 4 vCPUs (Intel Xeon), summing to 2.1 min.", "r²SCAN relaxation, 2 runs (15 atoms): 12 s (196 k-points, 5 steps) and 18 s (7×7×7 k-mesh, 4 steps) on 16 vCPUs (Intel Xeon).", "r²SCAN single point with band energies (15 atoms, 6×6×6 k-mesh, bands at 111 k-points): 24 s on 16 vCPUs (Intel Xeon).", "Together these used 24 vCPU-minutes."]}}